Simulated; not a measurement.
{"formula": "ZrNiSiP", "space_group": "P4/nmm", "property": "optical response and colour of a metal", "method": {"name": "r²SCAN", "program": "dft", "known_error": "In our tests on 21 metals, its reflectance near 633 nm missed the measured one by 4 percentage points in the median, but by 19 to 28 in copper, TiN and AuAl₂, and in an earlier test by 38 in VN."}, "notes": ["The spectrum is that of independent particles, without local fields or spin–orbit coupling. The free electrons' damping isn't calculated, but taken as 0.1 eV. The transitions between bands are smeared by 0.1 eV, and their lifetimes, which would smooth peaks and dips, are left out.", "A reflectance is a flat surface's at normal incidence, and the colour is that of its mirror reflection in daylight. They and ε are means over polarisations. The film is free-standing and has that mean ε, and the sunlight is AM1.5G. The sphere is far smaller than the wavelength, and a value for a range is a mean over photon energy. The dip is the lowest clear local minimum from 390 to 750 nm, and its place is only rough.", "These are the figures of the magnetic order that is given, and can change much with that order. The plasma energy and colour can be far off if the moments are false.", "The lowest plasmon is taken as the first energy at which ε₁ rises through zero with an ε₂ under 2, or under 5 if that zero is sharp. The strongest peak of energy loss can lie far higher. Over 8 eV ε₁ often grazes zero, so the plasmon can be many eV wide, and another zero could have counted. Its energy hasn't been tested against measurement."], "caution": "The crystal's structure or ground state is in some doubt; see the notes after the results.", "values": {"unscreened_plasma_energy_of_free_electrons_eV": 3.6, "least_unscreened_plasma_energy_over_polarisations_eV": 2.21, "polarisation_of_plasmon_and_onset": "across c", "lowest_plasmon_eV": 19.23, "interband_onset_eV": null, "reflectance_percent": {"450 nm": 47, "550 nm": 46, "633 nm": 53, "650 nm": 54}, "permittivity_at_633_nm": {"ε1": -0.1, "ε2": 19}, "dip_in_reflectance": {"wavelength_nm": 520, "reflectance_percent": 44}, "interband_ε2": {"0.5 eV": 46, "0.75 eV": 41, "1 eV": 33, "1.25 eV": 29, "1.5 eV": 26, "2 eV": 18, "3 eV": 16, "5 eV": 12}, "plasmonic_quality_−ε1/ε2_at_633_nm": 0.01, "colour_CIELAB": {"L*": 74, "a*": 6, "b*": 0, "C*": 6}, "sunlight_absorbed_by_an_opaque_piece_percent": 45, "daylight_through_a_10_nm_film_percent": 28, "width_of_hyperbolic_range_eV": 0.0, "absorption_of_a_small_sphere_in_water_um2_per_um3": {"400 to 700 nm": 14, "700 to 1350 nm": 4.8}, "mean_interband_ε2_from_800_to_2500_nm": 34}, "structure": {"origin_choice": 2, "cell": {"a": 3.577, "c": 9.2}, "sites": [["Zr", "2c", 0.25, 0.25, 0.2628], ["Ni", "2a", 0.75, 0.25, 0], ["Si", "2b", 0.75, 0.25, 0.5], ["P", "2c", 0.25, 0.25, 0.8474]], "relaxed_in": "r²SCAN", "starting_structure": "a calculated one from the Alexandria database"}, "ground_state": {"method": "r²SCAN", "program": "dft", "energy_above_hull_meV_per_atom": 103, "magnetic_order": "ferromagnetic", "kind_of_order_is_decided_in_this_method": false}, "notes_on_the_results": {"notes": ["The free electrons' plasma energy is 3.60 eV (4.1 across c and 2.2 along c). The plasmon is given for light polarised across c, where the crystal conducts best. That polarisation's ε₁ first rises through zero at 2.01 eV, but with an ε₂ of 18 that is too damped to count as a plasmon. The lowest zero that is sharp, or has little loss, is the plasmon at 19.23 eV.", "For light polarised across c, the ε₂ of the transitions between bands is already over 1 at 0.3 eV, the lowest energy that is looked at, so no onset is given. A clear window, in which it stays under 1 just above the plasmon, is looked for only where the plasmon lies under 5 eV.", "At 633 nm, by axis, ε is −0.25 + 18i across c and 0.21 + 20i along c.", "The absorption of a small sphere of it in water has no strong, clear peak between 0.5 and 5 eV, but rises to 40 μm² per μm³ by 5 eV. The sphere's plasmon needs ε₁ near −3.5 and a small ε₂.", "From 0.40 eV to 1.82 eV, ε₁ is negative for one polarisation and positive for another, and that is the widest of several such stretches. But to count as hyperbolic it has to be larger in size than ε₂ in both, and no such range is 0.05 eV wide. Within that stretch it comes nearest at 0.62 eV, where ε is −10 + 53i across c and 7.8 + 40i along c.", "The remaining notes are on the crystal's structure and ground state.", "The magnetic order is undecided, since the lowest states are too close to rank with confidence. DFT often gives a metal weak moments that the real one lacks, so this one's may not be real."]}, "run_times": {"this_property": ["r²SCAN single point with independent-particle optics (8 atoms, 784 k-points, 196-point k-mesh for the optics, 97 bands, k·p interpolation between the k-points, spin-polarised): 98 s on 4 vCPUs (AMD EPYC)."]}}